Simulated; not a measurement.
{"formula": "IrPdZnGa", "space_group": "F-43m", "property": "Bader charges", "method": {"name": "r²SCAN, with Bader's analysis of the density", "program": "our DFT code", "known_error": "In our tests on over 100 crystals, our DFT code's and VASP's mean charges of an element differed by 0.01 e in the median, and by about 0.3 e at most, in perchlorates, where our DFT code's match a calculation with all the electrons."}, "notes": ["A Bader charge is not an oxidation state: in a salt it's usually smaller, and in an alloy it also counts how the atoms share the space.", "Our own script averages the atoms' charges, and gives any maximum of the density on a bond between two like atoms of a non-metal or metalloid to those atoms.", "Electrons between the atoms, as in an electride, count as an atom's unless the density has a maximum there.", "The values leave out spin–orbit coupling."], "structure": {"cell": {"a": 6.055}, "sites": [["Ir", "4a", 0, 0, 0], ["Pd", "4b", 0.5, 0.5, 0.5], ["Zn", "4c", 0.25, 0.25, 0.25], ["Ga", "4d", 0.75, 0.75, 0.75]], "relaxed_in": "r²SCAN", "starting_structure": "a calculated one from the Alexandria database"}, "values": {"mean_charges_e": {"Ir": -0.96, "Pd": -0.38, "Zn": 0.59, "Ga": 0.75}, "mean_basin_volumes_Å3": {"Ir": 19.1, "Pd": 15.6, "Zn": 10.1, "Ga": 10.8}}, "ground_state": {"method": "r²SCAN", "program": "our DFT code", "energy_above_hull_meV_per_atom": 42, "magnetic_order": "none"}, "run_times": {"this_property": ["Our DFT code, r²SCAN single point with Bader charges (4 atoms, 16×16×16 k-mesh): 23 s on 4 vCPUs (Intel Xeon)."]}}